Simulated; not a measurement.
{"formula": "Cs2PoBr6", "space_group": "Fm-3m", "property": "large polarons", "method": {"name": "r²SCAN+rVV10, by Fröhlich's model and Feynman's solution of it, from the band masses, the Born charges and the vibrations at Γ, with the response to a field in r²SCAN", "program": "dft", "known_error": "In our tests on six simple semiconductors and halides, the electrons' coupling lay within 20% of the value that follows from measurements in five (listed by Devreese, arXiv:cond-mat/0004497) and was half of it in CuCl (whose measured phonon we took from memory), and holes, edges of d or f bands and compounds of Pb, Bi or Po weren't tested."}, "notes": ["Spin–orbit coupling is left out. Where an edge is made of the levels of Po or Br, other than s levels, it can change that carrier's mass severalfold, and the other values change with the mass.", "Masses are in electron masses, at the polar phonons' energy from each band edge, and α is the Fröhlich coupling. The model leaves out short-range forces, which can trap a carrier whatever its α.", "The remaining notes are on the crystal's structure and ground state.", "Nearly all the compounds of Po from which the hull is built are copies of like elements' compounds, so a missing competing phase is likelier than usual.", "Without spin–orbit coupling, the gap in r²SCAN+rVV10 of a compound of Pb, Bi or Po can be far wider than the real one, as it is in PbTe and Bi₂Te₃.", "With spin–orbit coupling a gap in r²SCAN+rVV10 is usually too narrow, so it needn't be nearer the real one than the gap without."], "structure": {"cell": {"a": 10.953}, "sites": [["Cs", "8c", 0.25, 0.25, 0.25], ["Po", "4a", 0, 0, 0], ["Br", "24e", 0.2526, 0, 0]], "relaxed_in": "r²SCAN+rVV10", "starting_structure": "a calculated one from the Materials Cloud three-dimensional crystals database, as copied in the data set Massive Atomic Diversity"}, "values": {"electron_frohlich_coupling": 2.49, "electron_polaron_binding_meV": 37, "electron_polaron_mass_m_e": 0.7, "hole_frohlich_coupling": 5.39, "hole_polaron_binding_meV": 84, "hole_polaron_mass_m_e": null, "mean_longitudinal_polar_phonon_meV": 14}, "ground_state": {"method": "r²SCAN+rVV10", "program": "dft", "energy_above_hull_meV_per_atom": 0, "magnetic_order": "none"}, "notes_on_the_results": {"notes": ["ε∞ is 3.78 and ε₀ is 6.86, and 1/ε∞ − 1/ε₀, as a mean over directions, is 0.119. The longitudinal polar modes that screen most lie between 7 and 25 meV. One mean stands for them only roughly.", "Electrons, at L: the conductivity mass is 0.42, and α uses ⟨√m⟩² = 0.43. Summed over the polar modes, α is 2.49, and with a mean phonon of 14 meV the length √(ħ/2mω) is 24.9 Å. The polaron is bound by 37.1 meV, and its mass is 0.70.", "Holes, at W: the conductivity mass is 1.8, and α uses ⟨√m⟩² = 2.0. Summed over the polar modes, α is 5.39, and with a mean phonon of 14 meV the length √(ħ/2mω) is 11.5 Å. The polaron is bound by 84.3 meV, and its mass is 12. With the band's anisotropy, the coupling adds to the polaron's mass, to first order, as α = 6.48 would in a round band. By direction and band, the masses run from about 1.2 to 11 or more, so one mass stands for them only roughly. The polaron's mass counts as no value, since at so strong a coupling it rises steeply with any error in α, and the carrier may trap itself. Another valley at Γ, 0.15 eV further from the gap, is left out.", "Each band within 0.12 eV of an edge is calculated out to 0.4 Å⁻¹ from it, and interpolated smoothly between the calculated directions. The conductivity mass is from the carriers' mean squared speed in those bands, by Boltzmann's weights. Their kT is set to two fifths of the phonons' energy, so that a parabolic band's current would be carried at that energy.", "For the coupling and the range of masses, a band is taken as a parabola in each direction, which understates α and the polaron's mass where it flattens further out. Where it doesn't reach the phonons' energy, the parabola is fitted where it comes nearest to that, and is rough. In the coupling, a split-off band counts by its Boltzmann factor at 300 K, or is left out if it's over 0.04 eV away and flat in some direction. A polaron's mass is the conductivity mass times the factor that Feynman's whole solution gives for the ellipsoid that best fits its band."]}, "run_times": {"this_property": ["r²SCAN+rVV10 finite-difference Γ-point phonons with their ground state (9 atoms, 3×3×3 k-mesh): 75 s on 16 vCPUs (AMD EPYC).", "r²SCAN DFPT permittivity and Born charges with their ground state (9 atoms, 3×3×3 k-mesh, 4×4×4 k-mesh for the field's response in a reduced basis, 8×8×8 k-mesh for the sum of the electric susceptibility): 4.0 min on 4 vCPUs (Intel Xeon).", "r²SCAN+rVV10 single point with band energies, 4 runs (9 atoms, 3×3×3 k-mesh): from 11 s (bands at 2 k-points) to 20 s (bands at 35 k-points) on 4 vCPUs (Intel Xeon), summing to 61 s.", "r²SCAN+rVV10 single point with band energies (9 atoms, 3×3×3 k-mesh, bands at 56 k-points): 7 s on 16 vCPUs (AMD EPYC).", "Together these used 42 vCPU-minutes."]}}